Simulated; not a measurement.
{"formula": "Mg3Pt2Zn4", "space_group": "P-3m1", "property": "optical response and colour of a metal", "method": {"name": "r²SCAN", "program": "dft", "known_error": "In our tests on 21 metals, its reflectance near 633 nm missed the measured one by 4 percentage points in the median, but by 19 to 28 in copper, TiN and AuAl₂, and in an earlier test by 38 in VN."}, "notes": ["The spectrum is that of independent particles, without local fields or spin–orbit coupling. The free electrons' damping isn't calculated, but taken as 0.1 eV. The transitions between bands are smeared by 0.1 eV, and their lifetimes, which would smooth peaks and dips, are left out.", "A reflectance is a flat surface's at normal incidence, and the colour is that of its mirror reflection in daylight. They and ε are means over polarisations. The film is free-standing and has that mean ε, and the sunlight is AM1.5G. The sphere is far smaller than the wavelength, and a value for a range is a mean over photon energy. The dip is the lowest clear local minimum from 390 to 750 nm, and its place is only rough.", "The lowest plasmon is taken as the first energy at which ε₁ rises through zero with an ε₂ under 2, or under 5 if that zero is sharp. The strongest peak of energy loss can lie far higher. Over 8 eV ε₁ often grazes zero, so the plasmon can be many eV wide, and another zero could have counted. Its energy hasn't been tested against measurement."], "structure": {"cell": {"a": 4.407, "c": 8.121}, "sites": [["Mg", "1a", 0, 0, 0], ["Mg", "2d", "1/3", "2/3", 0.4244], ["Pt", "2d", "1/3", "2/3", 0.7714], ["Zn", "2c", 0, 0, 0.3301], ["Zn", "2d", "1/3", "2/3", 0.0998]], "relaxed_in": "r²SCAN", "starting_structure": "a calculated one from the Alexandria database"}, "values": {"unscreened_plasma_energy_of_free_electrons_eV": 6.88, "least_unscreened_plasma_energy_over_polarisations_eV": 5.86, "polarisation_of_plasmon_and_onset": "across c", "lowest_plasmon_eV": 13.82, "interband_onset_eV": null, "reflectance_percent": {"450 nm": 43, "550 nm": 44, "633 nm": 77, "650 nm": 80}, "permittivity_at_633_nm": {"ε1": -9.3, "ε2": 4.8}, "dip_in_reflectance": {"wavelength_nm": 510, "reflectance_percent": 38}, "interband_ε2": {"0.5 eV": 82, "0.75 eV": 61, "1 eV": 28, "1.25 eV": 12, "1.5 eV": 7.1, "2 eV": 4.2, "3 eV": 12, "5 eV": 5.3}, "plasmonic_quality_−ε1/ε2_at_633_nm": 1.9, "colour_CIELAB": {"L*": 76, "a*": 21, "b*": 9, "C*": 23}, "sunlight_absorbed_by_an_opaque_piece_percent": 27, "daylight_through_a_10_nm_film_percent": 53, "width_of_hyperbolic_range_eV": 0.0, "absorption_of_a_small_sphere_in_water_um2_per_um3": {"400 to 700 nm": 26, "700 to 1350 nm": 2.0}, "mean_interband_ε2_from_800_to_2500_nm": 35}, "ground_state": {"method": "r²SCAN", "program": "dft", "energy_above_hull_meV_per_atom": 103, "magnetic_order": "none"}, "notes_on_the_results": {"notes": ["The free electrons' plasma energy is 6.88 eV (7.3 across c and 5.9 along c). The plasmon is given for light polarised across c, where the crystal conducts best. That polarisation's ε₁ first rises through zero at 2.60 eV, but with an ε₂ of 9.1 that is too damped to count as a plasmon. The lowest zero that is sharp, or has little loss, is the plasmon at 13.82 eV. By axis, the lowest plasmons are: none under 8 eV (a zero at 2.60 eV is too damped) across c and 2.22 eV along c.", "Up to 8 eV, the mean ε₂ of the transitions between bands has local peaks of 13 at 3.4 eV and 5.5 at 6.8 eV. For light polarised across c, the ε₂ of the transitions between bands is already over 1 at 0.3 eV, the lowest energy that is looked at, so no onset is given. A clear window, in which it stays under 1 just above the plasmon, is looked for only where the plasmon lies under 5 eV.", "Between 0.5 and 5 eV, a small sphere of it in water absorbs with its most prominent peak at 2.12 eV, where its cross-section for each volume is 41 μm² per μm³ and ε is −2.9 + 3.8i for the polarisation that absorbs most. By 5 eV that cross-section has risen further, to 99. The sphere's plasmon needs ε₁ near −3.5 and a small ε₂.", "From 2.23 eV to 2.59 eV, ε₁ is negative for one polarisation and positive for another, and that is the widest of several such stretches. But to count as hyperbolic it has to be larger in size than ε₂ in both, and no such range is 0.05 eV wide. Within that stretch it comes nearest at 2.33 eV, where ε is −2.3 + 6.4i across c and 2.2 + 6.4i along c."]}, "run_times": {"this_property": ["r²SCAN single point with independent-particle optics (9 atoms, 576 k-points, 111 bands, k·p interpolation between the k-points): 2.8 min on 4 vCPUs (Intel Xeon)."]}}